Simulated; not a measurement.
{"film": "Ru", "face": "Ru(0001)", "precursor": "Ru(EtCp)(dmpd)", "co_reactants": ["NH3", "H2"], "abbreviations": {"dmpd": "2,4-dimethylpentadienyl, C7H11", "Hdmpd": "2,4-dimethyl-1,3-pentadiene, C7H12", "EtCpH": "1-ethylcyclopentadiene, C7H10", "EtCp": "ethylcyclopentadienyl, C7H9"}, "about": "A calculated cycle of thermal atomic layer deposition (ALD), in growth on one face of the film itself, so it says nothing of nucleation on another material. Its values are calculated, and use a measurement only where they say so. The precursor and the process may never have been tried, and volatility wasn't calculated. * marks an adsorbed species, (g) a gas and (s) a solid. Formulas show which atoms are joined, and no multiple bonds.", "caveat": "In rev-vdW-DF2's tests of this slab with Cl, CO and an adatom, a finer k-mesh than the energies' moved an energy of adsorption by up to 0.01 eV (0.5%), a wider cell (where the site was the same) by 0.01 eV (0.6%), and more held layers by 0.07 eV (3.3%), where the percentages are of those energies' mean size.", "series": ["Thermal ALD on Ru(0001) with NH3 and then H2, in which the metal's precursor changes", "Thermal ALD on Ru(0001) from Ru(EtCp)(dmpd), in which the co-reactant changes", "Thermal ALD from Ru(EtCp)(dmpd) and NH3 and then H2, in which the film or its face changes"], "conditions": "Ru(EtCp)(dmpd) at 10 Pa for 2 s, then NH3 at 100 Pa for 10 s, then H2 at 100 Pa for 10 s, each followed by 5 s in vacuum.", "method": {"slab": "The slab was cut from the crystal at rev-vdW-DF2's lattice (a = 2.711, c = 4.276 Å), and is 6.4 Å thick, with its lowest 50% of atoms held.", "dft": "Plane-wave PAW DFT in our DFT code. Each adsorbed fragment and each step was calculated alone on a slab about 11 to 14 Å wide. Learned potentials proposed poses and paths, and rev-vdW-DF2 gave the structures and the adsorbates' harmonic vibrations. r²SCAN+rVV10, optB88-vdW and RPBE are single points on those. optB88-vdW is close kin to rev-vdW-DF2, so their agreement shows little. RPBE has no dispersion, and can leave a molecule unbound on those structures, which acts as a false barrier to its landing, so its kinetics means little for bulky precursors.", "network": "The steps were listed by rule: the loss of each ligand, the scissions of small fragments, chosen transfers of H and of ligands, and the ways to volatile products. A step outside that list may be faster. A metal complex or silane that any of our cycles doses is taken only in the pose in which it lands, even where a step makes it on the face. Some have a form that is lower by 0.2 to about 2 eV, so such a step can be far too slow. A larger ligand breaks down only by the one or two routes that a rough search with the learned potential PET-MAD found easiest, and takes H in one order. That choice matters: for one Ru precursor, adding other cycles' carbon fragments cut the growth 7 to 600 times, and the precursor's own deposition thousands of times.", "rates": "Harmonic transition-state theory, on the adsorbates' own modes less a saddle's lowest, with those under 50 cm⁻¹ raised to that, and ideal gases with their full entropy. There's no tunnelling, and equivalent paths count once. Diffusion and a molecule's landing in its adsorbed state are assumed to have no barrier. An atom joins or leaves a solid, with no barrier, as a bare adatom. On a flat face a lone one usually lies well above the solid, so the last ligand may leave more easily at a real step or island. A metal atom can also do so with one of the face's O, as at a kink, and in a further run with one halogen. Either can give etching, which may or may not be real. Where DFT's layers of a compound film's own elements, or of Al or Zn, gather into islands, atoms also pass straight between those and the solids, which can speed etching as well as growth, though a step's values are a lone adatom's. Other atoms first have to leave theirs.", "simulation": "Our own mean-field rate equations, with 15 sites a nm² and nothing fitted to measurements, ran from the clean face for up to 100 cycles. Residues can go on building up for thousands, so even a growth that isn't marked as still changing may later fall, or stop. By-products never return, one with a metal, Si or B but no C or H leaves no faster than its vapour pressure in that functional allows (where it isn't also a reactant, and the calculated solids and 100 Pa of O2 can make it up; RPBE's is often many powers of ten above the others', and can give false etching), and the face keeps its structure. In a cycle, residues stay on top and block the face, and a solid that their chemical potentials favour is only noted. The precursor was also run by itself, on the steps that all its cycles on this face share, and once more with its metal's carbides, nitrides, oxides and phosphides free to grow and one atomic layer of the film within reach. Any carbon of its own can also become graphite, with no barrier, in a third such run, and in no other. In those three its own O, and its N except on a nitride, are crowded as its other fragments are. No other solid has a surface of its own, so the model can miss the growth of an oxide that ends a real window. The cycles ended sooner only where they repeated exactly, or were very slow to integrate. Any others are marked as still changing if their deposit varied by over 5% plus 0.005 atoms a nm² in the last 30, unless they swing. A swing's mean can depend on the time steps. Bare foreign adatoms that are under 1e-20 a site name no solid, unless the face also holds islands of them, or bare carbon chains.", "crowding": "A fragment's binding weakens as in DFT's layers of it, or of one with the same two or more atoms other than H, and steeply beyond the densest, which a small cell can make too sharp for a large ligand. Any other, and NH3, is raised by the layer's spreading pressure times its van der Waals footprint, and if it's volatile by at most its binding. Any attraction in DFT's layers is left out, unless single atoms gather into islands. A gas with a calculated vapour pressure counts as volatile above 1e-4 Pa, a sharp switch that can itself start or stop the growth. Only this cycle's own layers lend their curves, so another cycle on this face may crowd the same fragment differently. A molecule that may lie on top of the layer takes almost no room, so one that evaporates slowly can pile up past a layer. A metal complex's saddle is raised as its reactants are, and any other by the mean of its two sides. There are no hydrogen bonds between unlike species, so NH3 and H2O are hindered too much. In 5678 of our rev-vdW-DF2 calculations of a fragment or a saddle in a layer of another, made after this rule was chosen, the mean rise was 0.52 eV, and 0.80 eV by this rule, whose mean error was 0.50 eV (77% of the rises' mean size). 40% of those layers were of O, CO, Cl or F, and 75% on pure metals. A full layer can jam, since a step's products need their whole size in it, which can give a false lack of growth. Growth can be very sensitive to those sizes: making one residue 7% smaller cut one cycle's a hundredfold, and giving fragments that differ only in H their own sizes, in place of one, moved some onsets by over 200 K, in several functionals alike. The model also assumes that H crowds only H, that bare metal atoms crowd only each other, that a co-reactant's own O, N, halogen, Si, B, Al or Zn species crowd only each other (but for O beside a halide or oxide precursor), and that all the rest crowd each other. In DFT's layers those groups do crowd each other. The assumption stands in for a real layer's defects and for reactions on top of it, so the groups' amounts can add up to more than a real face holds. One further run has a single group. Where a layer was calculated in two cells, and its lone fragment binds more strongly in the wider one than in the narrower, that gain is left out, as is any smaller repulsion."}, "checks_against_measurements": ["This model missed our pass mark against published processes (70% of each outcome right, and temperatures within 50 K, better than guessing their median and 75% in order). So did an earlier version, whose cases guided its changes. It ran at its own doses, on flat faces, and is fitted to no case, but wasn't built blind to any. Growth counted, self-limited or not, at any temperature that the paper tried, unless one foreign solid stayed favoured. The figures are rev-vdW-DF2's. Its new cases are too few for a pass. Of 6 processes that grew the metal, it grew it in 3, but all of those are just old cases with one more dose. In 6 that grew an oxide or a nitride, it grew no metal, but nothing else either. For 7 precursors, its temperatures of decomposition were a mean 219 K from the published ones (42% of the absolute temperature; +162 K with its sign), or 120 K (23%; +40 K) if their carbon can become graphite, against 85 K for guessing their median. Many of the published ones are only upper bounds, and one is disputed. On the old cases, which are no test of the changes, it grew the metal in 19 of the 24 that did (RPBE in 4, and rev-vdW-DF2 in 2 if every adsorbate crowds every other), and wrongly in 3 of the 11 that didn't. It was off by 78 K (16%; +58 K) in 18 lowest reported temperatures of growth, against 47 K for guessing, and by 267 K (50%; +255 K) in 8 of decomposition, or 126 K (24%; +37 K) with graphite, against 86 K. Temperatures outside 50 to 650 °C count as those ends, and without graphite 9 of the 15 precursors didn't decompose below 650 °C. Most of the processes that grew the metal burn the ligands of Ru, Rh or Ir, and none confirms the model's growth from a chloride, or of a silicide or an aluminide.", "Against the tabulated enthalpies of 26 whole reactions of 12 precursors (halides, carbonyls and RuO₄), for each molecule of precursor, the mean absolute error was 1.57 eV (47% of the mean size) in rev-vdW-DF2, 1.59 (47%) in r²SCAN+rVV10, 1.94 (57%) in optB88-vdW and 1.76 (52%) in RPBE. Every one was too far uphill in every method, so the methods' spread doesn't show this error. VASP repeated three of them in all but RPBE, and was a further 0.05 to 0.36 eV uphill (2% to 13% of the error). In rev-vdW-DF2, 93 differences between them of over 0.3 eV (5.1 on average) were 15% off, and 95% had the right sign. So rev-vdW-DF2 missed our pass mark (0.5 eV and 15%). For 3 that burn two precursors' ligands, the mean absolute error was 5.53 eV (8.9% of the mean size) in rev-vdW-DF2, 4.46 (7.1%) in r²SCAN+rVV10, 5.67 (9.1%) in optB88-vdW and 4.88 (7.8%) in RPBE. So rev-vdW-DF2 missed our pass mark (the same).", "Against 15 barriers of small molecules on Ru, Rh, Ir and NiAl, derived from measurements (three are those of functionals that match molecular beams, one of them RPBE), the mean absolute error was 0.41 eV (46% of the mean size) in rev-vdW-DF2, 0.50 (55%) in r²SCAN+rVV10, 0.35 (39%) in optB88-vdW and 0.16 (18%) in RPBE. On average rev-vdW-DF2 put the 7 from the gas 0.56 eV (77%) too low, the 5 splittings on the surface 0.29 eV (31%) too low and the 3 recombinations 0.28 eV (22%) too high. In rev-vdW-DF2, 29 differences between them of over 0.2 eV (0.87 on average) were 58% off, and 86% had the right sign. So rev-vdW-DF2 missed our pass mark (0.2 eV and 25%, with differences under 50% off and 85% right in sign). RPBE met it. Trends between faces are barely tested. No measured case had a halogen, a precursor or a large ligand, or was on Mo or a silicide.", "Against 9 binding energies of H, O and small molecules on Ru, Rh and Ir, derived from measurements, the mean absolute error was 0.33 eV (29% of the mean size) in rev-vdW-DF2, 0.49 (43%) in r²SCAN+rVV10, 0.33 (29%) in optB88-vdW and 0.29 (25%) in RPBE. In rev-vdW-DF2, all of them were too strong. RPBE's error is mostly that of NH₃ and two alkanes, which it binds too weakly or not at all. In rev-vdW-DF2, 7 differences between them of over 0.2 eV (0.61 on average) were 25% off, and 100% had the right sign. So rev-vdW-DF2 missed our pass mark (0.2 eV and 25%, with differences under 50% off and 85% right in sign). Trends between faces are barely tested. No measured case had a halogen, a precursor or a large ligand, or was on Mo or a compound."], "this_network": {"fragments": 90, "steps": {"with a saddle": 116, "with an estimated top": 3}, "layers": 13}, "how_steps_are_given": "Each functional's list is the reaction energy and the barrier (electronic, in eV), and log10 of the rate constant per second at 200, 300 and 400 °C. All are for the bare face, and count from reactants that lie apart, so crowding changes them. A rate is the constant times each reactant's coverage, and a landing's is for one site at its dose's pressure. The bonds and the prefactor are rev-vdW-DF2's, and the prefactor goes with the electronic barrier at 300 °C. The lists of fastest steps rank only scissions, chosen transfers and desorption, and not additions or most other reverse steps, which may be faster.", "cycle": {"simulation": "rev-vdW-DF2's at 400 °C", "outcome": "self-limited growth, with solid C favoured", "its last cycle's balance for each Ru atom, to two figures, without traces but with side reactions, which an endless supply of gas can make huge": "Ru(EtCp)(dmpd)(g) + 15 NH3(g) → Ru(s) + 1.9 C2H4(g) + 0.12 C2H2(g) + 6.5 HCN(g) + 19 H2(g) + 4.3 N2(g) + 3.3 CH4(g)", "route": "One closed route along that cycle's net flows, for one unit of Ru. Others run beside it, so its net reaction needn't be the balance. On balance this route takes up no H2.", "net": {"reaction": "Ru(EtCp)(dmpd)(g) + 14 NH3(g) → Ru(s) + 14 HCN(g) + 24 H2(g)", "electronic energy, and free energy at 200, 300 and 400 °C with each gas at 1 bar, in eV": {"rev-vdW-DF2": [30.82, 10.53, 7.45, 4.31], "r²SCAN+rVV10": [34.41, 14.12, 11.04, 7.9], "optB88-vdW": [29.27, 8.98, 5.91, 2.77], "RPBE": [28.67, 8.38, 5.3, 2.17]}, "agreement": "The functionals agree on the sign at 300 °C, where they differ by up to 5.74 eV, or 77% of its mean size.", "by_other_methods": {"about": "Enthalpy at 298 K, partly from measurement. The gases and the solid's free atoms are in each method, in Gaussians, with rev-vdW-DF2's vibrations. The atoms condense by their elements' measured enthalpies of sublimation (CRC Handbook, 2000), and a compound forms from its elements in rev-vdW-DF2. It has no spin–orbit coupling, whose lowering of a heavy atom would put deposition further downhill. No rate or simulation uses it. Against the tabulated enthalpies of 12 reductions of gaseous halides and oxides by H₂, the mean absolute error was 0.46 eV (20% of the mean size) in ωB97M-V, 0.55 (23%) in ωB97M(2) and 0.35 (15%) in CCSD(T). So ωB97M-V missed our pass mark (0.5 eV and 15%). On the 26 reactions by which the slabs' methods were checked, the mean absolute error was 0.72 eV (21% of the mean size) in ωB97M-V, 0.85 (25%) in ωB97M(2) and 0.32 (9.4%) in CCSD(T). On the 3 that burn ligands, the mean absolute error was 1.68 eV (2.7% of the mean size) in ωB97M-V, 1.68 (2.7%) in ωB97M(2) and 0.32 (2.1%) in CCSD(T) (on the 1 that gave a value). No scored case had Rh or Ir.", "enthalpy_at_25_°C_eV": {"CCSD(T)": 24.46, "ωB97M-V": 26.07, "ωB97M(2)": 25.59}}}, "doses": [{"dose": "Ru(EtCp)(dmpd)", "sum": "Ru(EtCp)(dmpd)(g) + CCHCHC* + CCHC* → Ru(s) + 3 CCHCHC(C)CHC* + 7 H2(g)", "steps": [{"step": "Ru(EtCp)(dmpd)(g) → Ru(EtCp)(dmpd)*", "rev-vdW-DF2": [-1.49, 0.0, 3.7, 3.6, 3.6], "r²SCAN+rVV10": [-1.93, 0.0, 3.7, 3.6, 3.6], "optB88-vdW": [-1.49, 0.0, 3.7, 3.6, 3.6], "RPBE": [0.62, 0.62, -7.1, -5.9, -5.0]}, {"step": "Ru(EtCp)(dmpd)* → Ru(CH3C(CH)CHC(CH2)CH3)(EtCp)* + H*", "rev-vdW-DF2": [-2.95, 0.38, 10.8, 11.2, 11.5], "r²SCAN+rVV10": [-3.11, 0.36, 11.1, 11.4, 11.6], "optB88-vdW": [-2.75, 0.55, 9.0, 9.7, 10.2], "RPBE": [-1.98, 1.07, 3.5, 5.1, 6.3], "bonds_at_the_saddle": "C–H 1.45 Å", "log10_prefactor": 14.5}, {"step": "Ru(CH3C(CH)CHC(CH2)CH3)(EtCp)* → Ru(EtCp)* + CH3C(CH)CHC(CH2)CH3*", "rev-vdW-DF2": [-0.31, 0.37, 9.3, 9.9, 10.4], "r²SCAN+rVV10": [-0.4, 0.34, 9.7, 10.2, 10.6], "optB88-vdW": [-0.29, 0.43, 8.7, 9.4, 9.9], "RPBE": [-0.49, 0.33, 9.8, 10.3, 10.7], "bonds_at_the_saddle": "Ru–C 2.72 Å", "log10_prefactor": 13.2}, {"step": "Ru(EtCp)* → Ru(cyclo[C(CHCH3)CHCHCHCH])* + H*", "rev-vdW-DF2": [-0.16, 0.72, 6.3, 7.3, 8.1], "r²SCAN+rVV10": [-0.23, 0.71, 6.4, 7.4, 8.2], "optB88-vdW": [0.09, 0.83, 5.1, 6.3, 7.2], "RPBE": [0.87, 1.09, 2.3, 4.0, 5.3], "bonds_at_the_saddle": "C–H 1.62 Å", "log10_prefactor": 13.6}, {"step": "Ru(cyclo[C(CHCH3)CHCHCHCH])* → Ru* + cyclo[C(CHCH3)CHCHCHCH]*", "rev-vdW-DF2": [-0.47, 0.45, 7.8, 8.7, 9.4], "r²SCAN+rVV10": [-0.49, 0.44, 8.0, 8.9, 9.5], "optB88-vdW": [-0.51, 0.43, 8.1, 8.9, 9.6], "RPBE": [-0.56, 0.45, 7.9, 8.8, 9.4], "bonds_at_the_saddle": "Ru–C 2.54 Å", "log10_prefactor": 12.7}, {"step": "CH3C(CH)CHC(CH2)CH3* → CH3C(C)CHC(CH2)CH3* + H*", "rev-vdW-DF2": [-0.42, 0.18, 12.1, 12.3, 12.5], "r²SCAN+rVV10": [-0.47, 0.18, 12.1, 12.4, 12.5], "optB88-vdW": [-0.4, 0.21, 11.8, 12.1, 12.3], "RPBE": [-0.41, 0.2, 11.9, 12.2, 12.4], "bonds_at_the_saddle": "C–H 1.56 Å", "log10_prefactor": 13.9}, {"step": "CH3C(C)CHC(CH2)CH3* → CH3C(C)CHC(CH)CH3* + H*", "rev-vdW-DF2": [-0.51, 0.31, 10.9, 11.3, 11.6], "r²SCAN+rVV10": [-0.6, 0.26, 11.5, 11.8, 12.0], "optB88-vdW": [-0.42, 0.4, 10.0, 10.6, 11.0], "RPBE": [-0.48, 0.34, 10.6, 11.1, 11.4], "bonds_at_the_saddle": "C–H 1.48 Å", "log10_prefactor": 14.0}, {"step": "CH3C(C)CHC(CH)CH3* → CH3C(C)CHC(C)CH3* + H*", "rev-vdW-DF2": [-0.4, 0.16, 12.3, 12.5, 12.6], "r²SCAN+rVV10": [-0.44, 0.16, 12.4, 12.6, 12.7], "optB88-vdW": [-0.39, 0.19, 12.1, 12.3, 12.5], "RPBE": [-0.4, 0.17, 12.2, 12.4, 12.6], "bonds_at_the_saddle": "C–H 1.56 Å", "log10_prefactor": 13.9}, {"step": "cyclo[C(CHCH3)CHCHCHCH]* → cyclo[C(CHCH2)CHCHCHCH]* + H*", "rev-vdW-DF2": [-0.41, 0.56, 8.0, 8.8, 9.4], "r²SCAN+rVV10": [-0.52, 0.54, 8.2, 9.0, 9.6], "optB88-vdW": [-0.26, 0.66, 6.9, 7.9, 8.7], "RPBE": [-0.18, 0.69, 6.5, 7.6, 8.4], "bonds_at_the_saddle": "C–H 1.38 Å", "log10_prefactor": 13.7}, {"step": "cyclo[C(CHCH2)CHCHCHCH]* → cyclo[C(CHCH)CHCHCHCH]* + H*", "rev-vdW-DF2": [-0.18, 0.42, 9.8, 10.3, 10.7], "r²SCAN+rVV10": [-0.22, 0.42, 9.8, 10.4, 10.8], "optB88-vdW": [-0.1, 0.49, 9.0, 9.7, 10.2], "RPBE": [-0.09, 0.5, 8.9, 9.6, 10.1], "bonds_at_the_saddle": "C–H 1.59 Å", "log10_prefactor": 14.0}, {"step": "CH3C(C)CHC(C)CH3* → CH3C(C)CH* + CH3CC*", "rev-vdW-DF2": [0.49, 1.47, -1.6, 1.1, 2.9], "r²SCAN+rVV10": [0.43, 1.51, -2.0, 0.7, 2.6], "optB88-vdW": [0.57, 1.55, -2.4, 0.4, 2.4], "RPBE": [0.4, 1.47, -1.5, 1.1, 2.9], "bonds_at_the_saddle": "C–C 2.09 Å", "log10_prefactor": 14.0}, {"step": "cyclo[C(CHCH)CHCHCHCH]* → cyclo[C(CHC)CHCHCHCH]* + H*", "rev-vdW-DF2": [-0.24, 0.36, 10.5, 11.0, 11.4], "r²SCAN+rVV10": [-0.29, 0.35, 10.5, 11.0, 11.4], "optB88-vdW": [-0.18, 0.4, 10.0, 10.6, 11.0], "RPBE": [-0.21, 0.38, 10.2, 10.8, 11.2], "bonds_at_the_saddle": "C–H 1.61 Å", "log10_prefactor": 14.1}, {"step": "cyclo[C(CHC)CHCHCHCH]* → CHCHCHC(CH)CHC*", "rev-vdW-DF2": [0.29, 0.95, 3.1, 4.8, 6.0], "r²SCAN+rVV10": [0.22, 1.0, 2.5, 4.3, 5.5], "optB88-vdW": [0.44, 1.01, 2.5, 4.2, 5.5], "RPBE": [0.43, 1.0, 2.5, 4.3, 5.5], "bonds_at_the_saddle": "C–C 1.99 Å", "log10_prefactor": 13.1}, {"step": "CHCHCHC(CH)CHC* → CCHCHC(CH)CHC* + H*", "rev-vdW-DF2": [-0.34, 0.25, 11.5, 11.8, 12.1], "r²SCAN+rVV10": [-0.38, 0.25, 11.5, 11.8, 12.1], "optB88-vdW": [-0.31, 0.27, 11.2, 11.6, 11.9], "RPBE": [-0.33, 0.25, 11.4, 11.8, 12.0], "bonds_at_the_saddle": "C–H 1.60 Å", "log10_prefactor": 14.0}, {"step": "CCHCHC(CH)CHC* → CCHCHC(C)CHC* + H*", "rev-vdW-DF2": [-0.23, 0.34, 10.6, 11.2, 11.6], "r²SCAN+rVV10": [-0.27, 0.39, 10.1, 10.7, 11.2], "optB88-vdW": [-0.18, 0.29, 11.2, 11.6, 12.0], "RPBE": [-0.19, 0.18, 12.4, 12.6, 12.8], "bonds_at_the_saddle": "C–H 1.61 Å", "log10_prefactor": 14.2}, {"step": "CH3C(C)CH* → CH3C(C)C* + H*", "rev-vdW-DF2": [0.07, 0.63, 7.6, 8.6, 9.3], "r²SCAN+rVV10": [0.05, 0.65, 7.5, 8.5, 9.2], "optB88-vdW": [0.16, 0.71, 6.8, 7.9, 8.7], "RPBE": [0.14, 0.7, 6.9, 8.0, 8.7], "bonds_at_the_saddle": "C–H 1.66 Å", "log10_prefactor": 14.2}, {"step": "CH3C(C)C* → CH3CC* + C*", "rev-vdW-DF2": [-0.26, 0.82, 5.0, 6.5, 7.6], "r²SCAN+rVV10": [-0.4, 0.82, 5.1, 6.6, 7.6], "optB88-vdW": [-0.23, 0.82, 5.0, 6.5, 7.6], "RPBE": [-0.21, 0.84, 4.9, 6.4, 7.5], "bonds_at_the_saddle": "C–C 2.05 Å", "log10_prefactor": 13.8}, {"step": "CH3CC* → CH3C* + C*", "times": "2", "rev-vdW-DF2": [-0.33, 0.95, 3.1, 4.8, 6.0], "r²SCAN+rVV10": [-0.43, 0.98, 2.9, 4.6, 5.9], "optB88-vdW": [-0.35, 0.95, 3.2, 4.9, 6.1], "RPBE": [-0.28, 0.96, 3.0, 4.7, 5.9], "bonds_at_the_saddle": "C–C 2.07 Å", "log10_prefactor": 13.2}, {"step": "CH3C* → CH2C* + H*", "times": "2", "rev-vdW-DF2": [-0.1, 0.47, 8.3, 8.9, 9.4], "r²SCAN+rVV10": [-0.18, 0.42, 8.8, 9.3, 9.8], "optB88-vdW": [-0.01, 0.56, 7.3, 8.1, 8.7], "RPBE": [0.08, 0.64, 6.5, 7.5, 8.2], "bonds_at_the_saddle": "C–H 1.61 Å", "log10_prefactor": 13.1}, {"step": "CH2C* → CHC* + H*", "times": "2", "rev-vdW-DF2": [-0.1, 0.81, 6.2, 7.5, 8.4], "r²SCAN+rVV10": [-0.18, 0.77, 6.6, 7.8, 8.7], "optB88-vdW": [0.03, 0.94, 4.8, 6.3, 7.4], "RPBE": [0.05, 0.93, 4.9, 6.4, 7.4], "bonds_at_the_saddle": "C–H 1.48 Å", "log10_prefactor": 14.6}, {"step": "CCHC* + H* → CHCHC*", "rev-vdW-DF2": [-0.09, 0.56, 7.3, 8.3, 9.1], "r²SCAN+rVV10": [-0.06, 0.6, 6.9, 8.0, 8.8], "optB88-vdW": [-0.17, 0.56, 7.3, 8.4, 9.1], "RPBE": [-0.14, 0.56, 7.3, 8.4, 9.1], "bonds_at_the_saddle": "C–H 1.67 Å", "log10_prefactor": 13.3}, {"step": "CHCHC* + C* → CCHCHC*", "rev-vdW-DF2": [-0.28, 1.02, 2.0, 3.9, 5.3], "r²SCAN+rVV10": [-0.14, 1.16, 0.5, 2.7, 4.2], "optB88-vdW": [-0.3, 1.04, 1.8, 3.8, 5.1], "RPBE": [-0.34, 1.01, 2.1, 4.0, 5.4], "bonds_at_the_saddle": "C–C 2.00 Å", "log10_prefactor": 12.9}, {"step": "CCHCHC* + CHC* → CCHCHCCHC*", "times": "2", "rev-vdW-DF2": [0.03, 1.13, 0.9, 3.0, 4.5], "r²SCAN+rVV10": [0.11, 1.23, -0.1, 2.2, 3.8], "optB88-vdW": [-0.01, 1.15, 0.8, 2.9, 4.4], "RPBE": [0.05, 1.18, 0.4, 2.6, 4.2], "bonds_at_the_saddle": "C–C 1.89 Å", "log10_prefactor": 13.0}, {"step": "CCHCHCCHC* + C* → CCHCHC(C)CHC*", "times": "2", "rev-vdW-DF2": [0.17, 1.16, 0.6, 2.7, 4.3], "r²SCAN+rVV10": [0.28, 1.32, -1.2, 1.3, 3.0], "optB88-vdW": [0.17, 1.07, 1.5, 3.5, 4.9], "RPBE": [0.19, 1.01, 2.1, 4.0, 5.3], "bonds_at_the_saddle": "C–C 2.16 Å", "log10_prefactor": 12.9}, {"step": "2 H* → H2*, with no saddle by assumption", "times": "7", "note": "Many starts of H2* fell apart as they relaxed on the learned potential PET-MAD, so the simulation lets it split and rejoin with no saddle, beside any path that has one. DFT didn't test that.", "reaction_energy_eV": {"rev-vdW-DF2": 0.71, "r²SCAN+rVV10": 0.77, "optB88-vdW": 0.67, "RPBE": 0.66}}, {"step": "H2* → H2(g)", "times": "7", "rev-vdW-DF2": [0.52, 0.52, 9.1, 9.9, 10.5], "r²SCAN+rVV10": [0.69, 0.69, 7.3, 8.5, 9.3], "optB88-vdW": [0.44, 0.44, 9.9, 10.6, 11.1], "RPBE": [0.28, 0.28, 11.6, 12.0, 12.3], "log10_prefactor": 14.5}, {"step": "Ru* → Ru(s)", "reaction_energy_eV": {"rev-vdW-DF2": -1.34, "r²SCAN+rVV10": -1.37, "optB88-vdW": -1.26, "RPBE": -1.24}}]}, {"dose": "NH3", "sum": "3 CCHCHC(C)CHC* + 14 NH3(g) → CCHCHC* + 11 HCN(g) + 2 CCHC* + 18 H2(g) + 3 N*", "steps": [{"step": "CCHCHC(C)CHC* → CCHCHCCHC* + C*", "times": "3", "rev-vdW-DF2": [-0.17, 0.99, 3.0, 4.8, 6.1], "r²SCAN+rVV10": [-0.28, 1.05, 2.4, 4.3, 5.7], "optB88-vdW": [-0.17, 0.9, 4.0, 5.6, 6.8], "RPBE": [-0.19, 0.83, 4.7, 6.3, 7.3], "bonds_at_the_saddle": "C–C 2.16 Å", "log10_prefactor": 13.5}, {"step": "CCHCHCCHC* → CCHCHC* + CHC*", "times": "3", "rev-vdW-DF2": [-0.03, 1.11, 2.3, 4.3, 5.7], "r²SCAN+rVV10": [-0.11, 1.12, 2.2, 4.2, 5.6], "optB88-vdW": [0.01, 1.16, 1.7, 3.8, 5.3], "RPBE": [-0.05, 1.13, 2.1, 4.1, 5.6], "bonds_at_the_saddle": "C–C 1.89 Å", "log10_prefactor": 14.0}, {"step": "CCHCHC* → CHCHC* + C*", "times": "2", "rev-vdW-DF2": [0.28, 1.3, -0.4, 1.9, 3.6], "r²SCAN+rVV10": [0.14, 1.3, -0.4, 2.0, 3.6], "optB88-vdW": [0.3, 1.33, -0.7, 1.7, 3.4], "RPBE": [0.34, 1.35, -1.0, 1.5, 3.2], "bonds_at_the_saddle": "C–C 2.00 Å", "log10_prefactor": 13.4}, {"step": "CHCHC* → CCHC* + H*", "times": "2", "rev-vdW-DF2": [0.09, 0.65, 7.6, 8.6, 9.3], "r²SCAN+rVV10": [0.06, 0.66, 7.5, 8.5, 9.2], "optB88-vdW": [0.17, 0.73, 6.7, 7.9, 8.7], "RPBE": [0.14, 0.7, 7.0, 8.1, 8.9], "bonds_at_the_saddle": "C–H 1.67 Å", "log10_prefactor": 14.3}, {"step": "NH3(g) → NH3*", "times": "14", "rev-vdW-DF2": [-1.19, 0.0, 5.3, 5.2, 5.2], "r²SCAN+rVV10": [-1.3, 0.0, 5.3, 5.2, 5.2], "optB88-vdW": [-1.17, 0.0, 5.3, 5.2, 5.2], "RPBE": [-0.64, 0.0, 5.3, 5.2, 5.2]}, {"step": "CHC* → CH* + C*", "times": "3", "rev-vdW-DF2": [-0.3, 1.04, 2.1, 3.9, 5.3], "r²SCAN+rVV10": [-0.41, 1.07, 1.8, 3.7, 5.1], "optB88-vdW": [-0.32, 1.03, 2.2, 4.0, 5.4], "RPBE": [-0.26, 1.05, 2.0, 3.9, 5.2], "bonds_at_the_saddle": "C–C 2.12 Å", "log10_prefactor": 13.1}, {"step": "CH* → C* + H*", "times": "3", "rev-vdW-DF2": [0.05, 0.84, 5.2, 6.6, 7.6], "r²SCAN+rVV10": [-0.04, 0.82, 5.4, 6.8, 7.8], "optB88-vdW": [0.11, 0.9, 4.6, 6.1, 7.2], "RPBE": [0.12, 0.9, 4.7, 6.2, 7.2], "bonds_at_the_saddle": "C–H 1.62 Å", "log10_prefactor": 14.1}, {"step": "NH3* + N* → NH2* + NH*", "times": "14", "rev-vdW-DF2": [0.0, 1.21, 0.8, 2.8, 4.2], "r²SCAN+rVV10": [0.01, 1.29, 0.1, 2.2, 3.6], "optB88-vdW": [0.01, 1.22, 0.8, 2.8, 4.2], "RPBE": [0.14, 1.29, 0.0, 2.1, 3.6], "bonds_at_the_saddle": "N–H 1.17 Å, N–H 1.58 Å", "log10_prefactor": 13.5}, {"step": "NH2* → NH* + H*", "times": "14", "rev-vdW-DF2": [-0.68, 0.69, 7.2, 8.2, 9.0], "r²SCAN+rVV10": [-0.77, 0.69, 7.2, 8.2, 9.0], "optB88-vdW": [-0.62, 0.75, 6.6, 7.7, 8.5], "RPBE": [-0.55, 0.79, 6.1, 7.3, 8.2], "bonds_at_the_saddle": "N–H 1.36 Å", "log10_prefactor": 14.3}, {"step": "NH* → H* + N*", "times": "28", "rev-vdW-DF2": [-0.18, 1.07, 3.3, 5.1, 6.3], "r²SCAN+rVV10": [-0.25, 1.1, 3.0, 4.8, 6.1], "optB88-vdW": [-0.13, 1.12, 2.9, 4.7, 6.0], "RPBE": [-0.15, 1.09, 3.2, 5.0, 6.2], "bonds_at_the_saddle": "N–H 1.44 Å", "log10_prefactor": 14.5}, {"step": "C* + N* → CN*", "times": "11", "rev-vdW-DF2": [0.95, 2.32, -10.8, -6.6, -3.6], "r²SCAN+rVV10": [1.06, 2.52, -13.0, -8.4, -5.1], "optB88-vdW": [0.9, 2.32, -10.9, -6.6, -3.6], "RPBE": [0.79, 2.24, -10.0, -5.8, -2.9], "bonds_at_the_saddle": "C–N 1.90 Å", "log10_prefactor": 13.8}, {"step": "CN* + H* → HCN*", "times": "11", "rev-vdW-DF2": [0.1, 0.85, 4.3, 5.9, 7.0], "r²SCAN+rVV10": [0.2, 0.9, 3.7, 5.4, 6.6], "optB88-vdW": [0.11, 0.86, 4.2, 5.8, 6.9], "RPBE": [0.16, 0.84, 4.4, 6.0, 7.1], "bonds_at_the_saddle": "C–H 1.47 Å", "log10_prefactor": 13.4}, {"step": "HCN* → HCN(g)", "times": "11", "rev-vdW-DF2": [2.05, 2.05, -4.6, -0.9, 1.7], "r²SCAN+rVV10": [2.3, 2.3, -7.3, -3.1, -0.2], "optB88-vdW": [1.86, 1.86, -2.7, 0.7, 3.1], "RPBE": [1.21, 1.21, 4.3, 6.4, 8.0], "log10_prefactor": 17.1}, {"step": "2 H* → H2*, with no saddle by assumption", "times": "18", "values": "as above"}, {"step": "H2* → H2(g)", "times": "18", "values": "as above"}]}, {"dose": "H2", "sum": "CCHC* + H2(g) + 3 N* → 3 HCN(g)", "steps": [{"step": "CCHC* → CHC* + C*", "rev-vdW-DF2": [-0.33, 0.91, 4.3, 5.9, 7.1], "r²SCAN+rVV10": [-0.47, 0.86, 4.7, 6.3, 7.4], "optB88-vdW": [-0.3, 0.95, 3.9, 5.6, 6.8], "RPBE": [-0.27, 0.96, 3.7, 5.5, 6.7], "bonds_at_the_saddle": "C–C 1.90 Å", "log10_prefactor": 13.9}, {"step": "H2(g) → H2*", "rev-vdW-DF2": [-0.52, 0.0, 5.8, 5.7, 5.7], "r²SCAN+rVV10": [-0.69, 0.0, 5.8, 5.7, 5.7], "optB88-vdW": [-0.44, 0.0, 5.8, 5.7, 5.7], "RPBE": [-0.28, 0.0, 5.8, 5.7, 5.7]}, {"step": "H2* → 2 H*, with no saddle by assumption", "note": "Many starts of H2* fell apart as they relaxed on the learned potential PET-MAD, so the simulation lets it split and rejoin with no saddle, beside any path that has one. DFT didn't test that.", "reaction_energy_eV": {"rev-vdW-DF2": -0.71, "r²SCAN+rVV10": -0.77, "optB88-vdW": -0.67, "RPBE": -0.66}}, {"step": "CHC* + H* → C2H2*", "rev-vdW-DF2": [0.07, 0.75, 5.4, 6.8, 7.8], "r²SCAN+rVV10": [0.15, 0.8, 4.9, 6.4, 7.5], "optB88-vdW": [0.02, 0.75, 5.4, 6.9, 7.8], "RPBE": [0.01, 0.74, 5.5, 6.9, 7.9], "bonds_at_the_saddle": "C–H 1.59 Å", "log10_prefactor": 13.4}, {"step": "C2H2* → 2 CH*", "rev-vdW-DF2": [-0.42, 0.8, 4.8, 6.2, 7.2], "r²SCAN+rVV10": [-0.53, 0.82, 4.5, 6.0, 7.0], "optB88-vdW": [-0.45, 0.78, 5.0, 6.3, 7.3], "RPBE": [-0.38, 0.79, 4.9, 6.3, 7.3], "bonds_at_the_saddle": "C–C 2.09 Å", "log10_prefactor": 13.2}, {"step": "CH* → C* + H*", "times": "2", "values": "as above"}, {"step": "C* + N* → CN*", "times": "3", "values": "as above"}, {"step": "CN* + H* → HCN*", "times": "3", "values": "as above"}, {"step": "HCN* → HCN(g)", "times": "3", "values": "as above"}]}]}, "competing_reactions": {"fastest_steps_of_each_reactant_and_ligand": {"Ru(EtCp)(dmpd)*": [{"step": "Ru(EtCp)(dmpd)* → Ru(CH3C(CH)CHC(CH2)CH3)(EtCp)* + H*", "values": "as above"}, {"step": "Ru(EtCp)(dmpd)* → Ru(cyclo[C(CHCH3)CHCHCHCH])(dmpd)* + H*", "rev-vdW-DF2": [-2.78, 0.31, 10.2, 10.6, 10.9], "r²SCAN+rVV10": [-3.01, 0.33, 9.9, 10.4, 10.7], "optB88-vdW": [-2.47, 0.43, 8.9, 9.5, 10.0], "RPBE": [-1.11, 0.55, 7.6, 8.4, 9.1], "bonds_at_the_saddle": "C–H 1.43 Å", "log10_prefactor": 13.3}, {"step": "Ru(EtCp)(dmpd)* → Ru(EtCp)* + dmpd*", "note": "Its top isn't a converged saddle, but is held where a learned potential's was.", "rev-vdW-DF2": [-2.82, 0.77, 5.0, 6.3, 7.2], "r²SCAN+rVV10": [-3.05, 0.83, 4.3, 5.8, 6.8], "optB88-vdW": [-2.63, 0.8, 4.6, 6.0, 7.0], "RPBE": [-2.04, 0.89, 3.7, 5.3, 6.3], "log10_prefactor": 13.1}, {"step": "Ru(EtCp)(dmpd)* → Ru(EtCp)(dmpd)(g)", "rev-vdW-DF2": [1.49, 1.49, 1.3, 4.0, 6.0], "r²SCAN+rVV10": [1.93, 1.93, -3.4, 0.2, 2.7], "optB88-vdW": [1.49, 1.49, 1.3, 4.0, 6.0], "RPBE": [-0.62, 0.0, 13.0, 13.1, 13.1], "log10_prefactor": 17.2}], "NH3*": [{"step": "NH3* → NH3(g)", "rev-vdW-DF2": [1.19, 1.19, 3.7, 5.6, 7.0], "r²SCAN+rVV10": [1.3, 1.3, 2.4, 4.6, 6.1], "optB88-vdW": [1.17, 1.17, 3.9, 5.8, 7.2], "RPBE": [0.64, 0.64, 9.5, 10.4, 11.1], "log10_prefactor": 16.1}, {"step": "NH3* → NH2* + H*", "rev-vdW-DF2": [-0.18, 1.21, 1.0, 3.0, 4.4], "r²SCAN+rVV10": [-0.24, 1.24, 0.7, 2.8, 4.2], "optB88-vdW": [-0.12, 1.27, 0.4, 2.5, 3.9], "RPBE": [-0.01, 1.36, -0.6, 1.7, 3.2], "bonds_at_the_saddle": "N–H 1.42 Å", "log10_prefactor": 13.7}, {"step": "NH3* + N* → NH2* + NH*", "values": "as above"}], "H2*": [{"step": "H2* → 2 H*", "rev-vdW-DF2": [-0.71, 0.04, 13.0, 13.1, 13.1], "r²SCAN+rVV10": [-0.77, 0.02, 13.0, 13.1, 13.1], "optB88-vdW": [-0.67, 0.05, 13.0, 13.1, 13.1], "RPBE": [-0.66, 0.04, 13.0, 13.1, 13.1], "bonds_at_the_saddle": "H–H 1.18 Å", "log10_prefactor": 13.4}, {"step": "H2* → H2(g)", "values": "as above"}], "dmpd*": [{"step": "dmpd* → CH3C(CH)CHC(CH2)CH3* + H*", "rev-vdW-DF2": [-0.44, 0.32, 10.8, 11.2, 11.5], "r²SCAN+rVV10": [-0.46, 0.3, 11.1, 11.5, 11.7], "optB88-vdW": [-0.41, 0.39, 10.1, 10.6, 11.0], "RPBE": [-0.43, 0.35, 10.5, 11.0, 11.3], "bonds_at_the_saddle": "C–H 1.56 Å", "log10_prefactor": 14.1}], "(EtCp)*": [{"step": "(EtCp)* → cyclo[C(CHCH3)CHCHCHCH]* + H*", "rev-vdW-DF2": [-0.63, 0.17, 12.1, 12.3, 12.4], "r²SCAN+rVV10": [-0.68, 0.17, 12.1, 12.2, 12.4], "optB88-vdW": [-0.57, 0.24, 11.4, 11.7, 11.9], "RPBE": [-0.48, 0.24, 11.3, 11.6, 11.8], "bonds_at_the_saddle": "C–H 1.46 Å", "log10_prefactor": 13.7}]}, "the_precursor_alone": {"about": "One dose and purge of the precursor on the clean face at 400 °C, in rev-vdW-DF2's simulation.", "gases_given_off_less_taken_up_per_nm2": {"H2(g)": 9.0, "Ru(EtCp)(dmpd)(g)": -1.3}, "left_on_each_nm2": {"CCHCHC*": 2.2, "CCHCHC(C)CHC*": 1.1, "CCHC*": 0.38, "CCHCHCCHC*": 0.095}, "one_of_its_routes": "Ru(EtCp)(dmpd)(g) → Ru(s) + CCHCHC(C)CHC* + CCHCHC* + CCHC* + 7 H2(g)", "steps": [{"step": "Ru(EtCp)(dmpd)(g) → Ru(EtCp)(dmpd)*", "values": "as above"}, {"step": "Ru(EtCp)(dmpd)* → Ru(CH3C(CH)CHC(CH2)CH3)(EtCp)* + H*", "values": "as above"}, {"step": "Ru(CH3C(CH)CHC(CH2)CH3)(EtCp)* → Ru(EtCp)* + CH3C(CH)CHC(CH2)CH3*", "values": "as above"}, {"step": "Ru(EtCp)* → Ru(cyclo[C(CHCH3)CHCHCHCH])* + H*", "values": "as above"}, {"step": "Ru(cyclo[C(CHCH3)CHCHCHCH])* → Ru* + cyclo[C(CHCH3)CHCHCHCH]*", "values": "as above"}, {"step": "CH3C(CH)CHC(CH2)CH3* → CH3C(C)CHC(CH2)CH3* + H*", "values": "as above"}, {"step": "CH3C(C)CHC(CH2)CH3* → CH3C(C)CHC(CH)CH3* + H*", "values": "as above"}, {"step": "CH3C(C)CHC(CH)CH3* → CH3C(C)CHC(C)CH3* + H*", "values": "as above"}, {"step": "cyclo[C(CHCH3)CHCHCHCH]* → cyclo[C(CHCH2)CHCHCHCH]* + H*", "values": "as above"}, {"step": "cyclo[C(CHCH2)CHCHCHCH]* → cyclo[C(CHCH)CHCHCHCH]* + H*", "values": "as above"}, {"step": "CH3C(C)CHC(C)CH3* → CH3C(C)CH* + CH3CC*", "values": "as above"}, {"step": "cyclo[C(CHCH)CHCHCHCH]* → cyclo[C(CHC)CHCHCHCH]* + H*", "values": "as above"}, {"step": "cyclo[C(CHC)CHCHCHCH]* → CHCHCHC(CH)CHC*", "values": "as above"}, {"step": "CHCHCHC(CH)CHC* → CCHCHC(CH)CHC* + H*", "values": "as above"}, {"step": "CCHCHC(CH)CHC* → CCHCHC(C)CHC* + H*", "values": "as above"}, {"step": "CH3C(C)CH* → CH3C(C)C* + H*", "values": "as above"}, {"step": "CH3C(C)C* → CH3CC* + C*", "values": "as above"}, {"step": "CH3CC* → CH3C* + C*", "times": "2", "values": "as above"}, {"step": "CH3C* → CH2C* + H*", "times": "2", "values": "as above"}, {"step": "CH2C* → CHC* + H*", "times": "2", "values": "as above"}, {"step": "CHC* + C* → CCHC*", "times": "2", "rev-vdW-DF2": [0.33, 1.23, 0.0, 2.3, 3.9], "r²SCAN+rVV10": [0.47, 1.34, -1.1, 1.4, 3.1], "optB88-vdW": [0.3, 1.25, -0.1, 2.2, 3.8], "RPBE": [0.27, 1.23, 0.1, 2.3, 3.9], "bonds_at_the_saddle": "C–C 1.90 Å", "log10_prefactor": 13.1}, {"step": "CCHC* + H* → CHCHC*", "values": "as above"}, {"step": "CHCHC* + C* → CCHCHC*", "values": "as above"}, {"step": "2 H* → H2*, with no saddle by assumption", "times": "7", "values": "as above"}, {"step": "H2* → H2(g)", "times": "7", "values": "as above"}, {"step": "Ru* → Ru(s)", "values": "as above"}]}, "by_thermodynamics": {"about": "Each reactant's most favourable overall reaction by itself or with the film, whatever its rate, among the calculated solids and this network's gases, by rev-vdW-DF2's free energy at 300 °C.", "Ru(EtCp)(dmpd)": {"reaction": "Ru(EtCp)(dmpd)(g) → Ru(s) + 9 C(s) + 5 CH4(g)", "electronic energy, and free energy at 200, 300 and 400 °C with each gas at 1 bar, in eV": {"rev-vdW-DF2": [-5.27, -7.92, -8.41, -8.88], "r²SCAN+rVV10": [-5.35, -8.01, -8.5, -8.97], "optB88-vdW": [-5.42, -8.07, -8.56, -9.03], "RPBE": [-4.61, -7.27, -7.76, -8.23]}, "agreement": "The functionals agree on the sign at 300 °C, where they differ by up to 0.80 eV, or 10% of its mean size."}, "NH3": {"reaction": "NH3(g) → 3/2 H2(g) + 1/2 N2(g)", "electronic energy, and free energy at 200, 300 and 400 °C with each gas at 1 bar, in eV": {"rev-vdW-DF2": [0.84, -0.01, -0.12, -0.24], "r²SCAN+rVV10": [0.99, 0.14, 0.03, -0.09], "optB88-vdW": [0.77, -0.08, -0.19, -0.31], "RPBE": [0.8, -0.05, -0.16, -0.28]}, "agreement": "The functionals disagree on the sign at 300 °C, where they differ by up to 0.22 eV, or 176% of its mean size."}, "H2": "none"}, "decomposition_in_the_gas": {"method": "Single points in Gaussian bases in our DFT code, on PBE0-D3(BJ) structures, for the single steps that a search with the learned potential OrbMol-v2 found likeliest. Saddles have transition-state theory's rates, and bonds that break without one a ceiling, from rejoining at every collision. The rates are for 10 Pa of the vapour in 100 Pa of N2, and are forward ones alone, so less is lost where the products rejoin. Surfaces, chains and routes of several steps aren't counted, and can be far faster. Against 5 measured rates of silanes' and aluminium alkyls' eliminations at high pressure, the rates were off by a mean factor of 18.1 in ωB97M-V, 19.8 in PBE0-D3(BJ) and 86.0 in r²SCAN-D4. As free-energy barriers, in ωB97M-V, 8 differences between them of over 0.2 eV (0.68 on average) were 29% off, and 100% had the right sign. So ωB97M-V missed our pass mark (tenfold, with differences under 50% off and 85% right in sign). No transition metal's rate was checked, nor the slowing at low pressure. These rates aren't in the simulation.", "Ru(EtCp)(dmpd)": {"fastest_at_400_°C": "Ru(EtCp)(dmpd) → Ru(cyclo[C(CH2)CHCHCHCH])(dmpd) + CH3", "log10 of a ceiling on the calculated channels' forward rate per second at 200, 300 and 400 °C": {"ωB97M-V": [-18.6, -11.9, -7.2], "PBE0-D3(BJ)": [-16.9, -10.5, -6.0], "r²SCAN-D4": [-13.4, -7.6, -3.6], "ωB97M(2)": [-18.8, -12.1, -7.4]}}, "NH3": {"fastest_at_400_°C": "NH3 → NH2 + H", "log10 of a ceiling on the calculated channels' forward rate per second at 200, 300 and 400 °C": {"ωB97M-V": [-38.2, -29.6, -23.6], "PBE0-D3(BJ)": [-36.8, -28.6, -22.7], "r²SCAN-D4": [-36.3, -28.1, -22.3], "ωB97M(2)": [-38.4, -29.8, -23.8], "CCSD(T)": [-37.9, -29.4, -23.5]}}, "H2": {"fastest_at_400_°C": "H2 → 2 H", "log10 of a ceiling on the calculated channels' forward rate per second at 200, 300 and 400 °C": {"ωB97M-V": [-39.8, -31.6, -25.8], "PBE0-D3(BJ)": [-38.0, -30.1, -24.5], "r²SCAN-D4": [-39.4, -31.3, -25.6], "ωB97M(2)": [-39.8, -31.6, -25.8], "CCSD(T)": [-40.2, -31.9, -26.1]}}}}, "simulated_growth": {"about": "Simulated every 25 °C. Growth is the metal's atoms a nm² in the last cycle, and counts from 0.15. It's unlimited, as in chemical vapour deposition, if it's over 30 or if a dose of the precursor by itself still deposits over a quarter as much after 200 to 1,900 s of it, on the shared steps, which lack any traps or routes that this cycle's add. That deposit may then still be changing, by tenfold or more. What one reactant deposits otherwise is named at about that share, and etching is a net loss of the metal. Such rates assume an endless supply of gas. Self-limited growth needn't be saturated, since the cycle may clear the residues that stop a reactant by itself. A window is where growth is self-limited, the metal's share of the deposit is within 9 at.% of the film's, the precursor doesn't go on depositing with its residues, and no foreign solid is named. One is named only if it's favoured at the end of every dose (in unlimited growth, of the precursor's), among the elements and the incomplete set of compounds, nearly all binary, that were calculated. The face also has to hold over one atom a nm² of each of its foreign elements, even if only in whole ligands, so a solid may be favoured within a window too. Of several, the one that gains most for each of its atoms is named, though another may be more stable. All four functionals put every checked deposition from a halide, a carbonyl or RuO4 too far uphill, by about half of its enthalpy's mean size, so a lack of growth, or etching, may be false even where they agree.", "doubt": "The precursor's carbon has no sink in the model's main runs, so any that stays shuts the face, and limits the growth by assumption. A lack of deposition by the precursor alone, or a window's upper end, is therefore no sign that it's stable. In the other limit, if its carbon can also become graphite with no barrier, which may be too easy, the precursor alone first goes on depositing at 250 °C in rev-vdW-DF2. Only bare C atoms and chains become graphite, so any other fragments can jam the face, and delay that by over 100 K.", "rev-vdW-DF2": {"outcomes": {"50 to 375 °C": "no growth of Ru, with solid C favoured", "400 to 425 °C": "self-limited growth, with solid C favoured", "450 to 650 °C": "self-limited growth"}, "°C": [100, 150, 200, 250, 300, 350, 400], "Ru in a cycle": [0, 0.011, 0, 0, 0.012, 0.07, 0.18], "Ru from the precursor alone, with no sink for its carbon": [0, 0, 0, 0, 0, 0, 0], "Ru from the precursor alone, if its residues can form solids, and its carbon graphite, with no barrier": [0, 0, 0, 1.5, 3.6, 25, 530], "C left in broken ligands by its first dose": [20, 20, 20, 19, 19, 19, 19], "at_375_°C_where_the_cycles_give_no_growth": {"left_on_each_nm2": {"N*": 5.4, "CCHCHC*": 3.1, "CCHC*": 0.64, "CCHCHC(C)CHC*": 0.29}, "most_limiting_step": "CH3* + H* → CH4*, in the dose and purge of H2. Its barrier on the bare face is 1.16 eV. Made ten times faster both ways, it raises the growth a few cycles later from 0.11 to 0.79, the most of 36 tried that pile up no residue. Over the last 20 of 200 more cycles the mean growth is 0.79 with that haste, and 0.11 without."}}, "r²SCAN+rVV10": {"outcomes": {"50 to 275 °C": "no growth of Ru, with solid C favoured", "300 to 475 °C": "self-limited growth, with solid C favoured", "500 to 650 °C": "self-limited growth"}, "°C": [100, 150, 200, 250, 300, 350, 400], "Ru in a cycle": [0, 0, 0, 0, 0.47, 0.46, 0.69], "Ru from the precursor alone, with no sink for its carbon": [0, 0, 0, 0, 0, 0, 0], "Ru from the precursor alone, if its residues can form solids, and its carbon graphite, with no barrier": [0, 0, 0, 0, 1.6, 4.0, 42], "still_changing_in_the_last_cycle": "175 °C", "C left in broken ligands by its first dose": [21, 20, 20, 20, 19, 19, 19], "at_275_°C_where_the_cycles_give_no_growth": {"left_on_each_nm2": {"N*": 6.0, "CCHCHC*": 4.0, "C*": 0.2, "CCHC*": 0.073}, "most_limiting_step": "CH3* + H* → CH4*, in the dose and purge of H2. Its barrier on the bare face is 1.28 eV. Made ten times faster both ways, it raises the growth a few cycles later from 0.06 to 1.3, the most of 36 tried that pile up no residue. Over the last 20 of 200 more cycles the mean growth is 1.3 with that haste, and 0.06 without."}}, "optB88-vdW": {"outcomes": {"50 to 350 °C": "no growth of Ru, with solid C favoured", "375 to 400 °C": "self-limited growth, with solid C favoured", "425 to 650 °C": "self-limited growth"}, "°C": [100, 150, 200, 250, 300, 350, 400], "Ru in a cycle": [0, 0, 0, 0, 0.028, 0.14, 0.88], "Ru from the precursor alone, with no sink for its carbon": [0, 0, 0, 0, 0, 0, 0], "Ru from the precursor alone, if its residues can form solids, and its carbon graphite, with no barrier": [0, 0, 0, 1.2, 3.9, 30, 380], "C left in broken ligands by its first dose": [18, 18, 18, 18, 18, 18, 18], "at_350_°C_where_the_cycles_give_no_growth": {"left_on_each_nm2": {"N*": 5.7, "CCHCHC*": 3.0, "C*": 0.45, "CCHC*": 0.35}, "most_limiting_step": "CH3* + H* → CH4*, in the dose and purge of H2. Its barrier on the bare face is 1.06 eV. Made ten times faster both ways, it raises the growth a few cycles later from 0.14 to 0.67, the most of 36 tried that pile up no residue. Over the last 20 of 200 more cycles the mean growth is 0.67 with that haste, and 0.14 without."}}, "RPBE": {"outcomes": {"50 to 650 °C": "no growth of Ru"}, "°C": [100, 150, 200, 250, 300, 350, 400], "Ru in a cycle": [0, 0, 0, 0, 0, 0, 0], "Ru from the precursor alone, with no sink for its carbon": [0, 0, 0, 0, 0, 0, 0], "Ru from the precursor alone, if its residues can form solids, and its carbon graphite, with no barrier": [0, 0, 0, 0, 0, 0, 0], "C left in broken ligands by its first dose": [0, 0, 0, 0, 0, 0, 0], "at_400_°C_where_the_cycles_give_no_growth": {"left_on_each_nm2": {"N*": 4.1}, "most_limiting_step": "Ru(EtCp)(dmpd)* → Ru(cyclo[C(CHCH3)CHCHCHCH])(dmpd)* + H*, in the dose and purge of Ru(EtCp)(dmpd). Its barrier on the bare face is 0.55 eV. Made ten times faster both ways, it raises the growth a few cycles later from 2.3e-08 to 2.2e-07, the most of 49 tried that pile up no residue. Over the last 20 of 200 more cycles the mean growth is 2.2e-07 with that haste, and 2.3e-08 without."}}, "rev-vdW-DF2, if every adsorbate crowds every other": {"50 to 500 °C": "no growth of Ru, with solid C favoured", "525 to 650 °C": "self-limited growth, with solid C favoured"}}, "one_simulated_cycle": {"about": "Cycle 7 of rev-vdW-DF2's simulation at 400 °C, on each nm². Only the largest amounts are given.", "doses": [{"dose": "Ru(EtCp)(dmpd)", "gases_given_off_less_taken_up": {"H2(g)": 1.1, "Ru(EtCp)(dmpd)(g)": -0.18, "HCN(g)": 0.028}, "left_after_its_purge": {"N*": 4.8, "CCHCHC*": 2.2, "CCHCHC(C)CHC*": 1.1, "CCHC*": 0.39, "CCHCHCCHC*": 0.094}}, {"dose": "NH3", "gases_given_off_less_taken_up": {"H2(g)": 5.8, "NH3(g)": -3.9, "N2(g)": 0.78, "HCN(g)": 0.71}, "left_after_its_purge": {"N*": 6.4, "CCHCHC*": 2.2, "CCHCHC(C)CHC*": 0.87, "CCHC*": 0.87, "CCHCHCCHC*": 0.077}}, {"dose": "H2", "gases_given_off_less_taken_up": {"H2(g)": -3.4, "NH3(g)": 1.2, "CH4(g)": 0.59, "HCN(g)": 0.44, "C2H4(g)": 0.35, "C2H2(g)": 0.022, "N2(g)": 0.0068}, "left_after_its_purge": {"N*": 4.8, "CCHCHC*": 2.5, "CCHC*": 0.96, "C*": 0.4, "CCHCHC(C)CHC*": 0.33, "CCHCHCCHC*": 0.064}}]}, "simulated_window_up_to_400_°C": {"rev-vdW-DF2": "none", "r²SCAN+rVV10": "none", "optB88-vdW": "none", "RPBE": "none", "agreement": "No functional has one.", "rev-vdW-DF2, if every adsorbate crowds every other": "none", "self-limited growth, without the window's other conditions": {"rev-vdW-DF2": "400 °C", "r²SCAN+rVV10": "300 to 400 °C", "optB88-vdW": "375 to 400 °C", "RPBE": "none"}}}